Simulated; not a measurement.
{"formula": "Rb2UHfS6", "space_group": "R-3m", "property": "orbital make-up of the electronic states", "method": {"name": "r²SCAN+rVV10, with Löwdin's projections of the states", "program": "our DFT code", "known_error": "In our tests on 61 crystals, our DFT code and VASP agreed within 0.05 eV on a centre and 1 point on a share nine times in ten, but another choice of orbitals often changes a share by 10 to 60% of itself, and typically moves a centre by 0.1 eV, or by 0.3 for an early metal's d and 0.7 for a metal's p."}, "notes": ["Our DFT code projects the states on free atoms' orbitals, made orthogonal by Löwdin's method, and our own script averages over energy, so counts and shares are approximate.", "A shell's centre is the mean energy of the middle 80% of its filled states, over all its element's atoms, and its marks are the means around their 10% and 90% points. Its count includes its share of the bonds, so a formally empty shell has one too.", "Energies are from the valence-band top, and states are counted down to −12 eV, or −17 for Rb 4p, U 6d, Hf 5d and S 3p. A shell may have gaps between its marks, so its centre is a mean and needn't be a level. Weight in a distant band can pull a mark far out, and the centre too.", "In reality the 5f states of U are much changed by spin–orbit coupling and by correlation, which are left out, so their figures are only a rough guide.", "The shares of the highest filled and the lowest empty state are means over any states that are degenerate with them. Those within 0.3 eV can differ, since a flatter band nearby can outweigh that state.", "The rest of the states lies in shells that aren't named, such as most elements' outer s, or in no orbital, as between the atoms. Most metals' empty p shells aren't projected on, so their neighbours' counts and shares take in part of that weight.", "The d shell of U is wide enough to take in part of the neighbours' states, so its weight in the filled states can be too high.", "These states are calculated without spin–orbit coupling, which would split Hf 5d and Rb 4p.", "The remaining notes are on the crystal's structure and ground state.", "The ground state's two gaps alone don't show whether spin–orbit coupling has inverted the bands.", "With spin–orbit coupling a gap in r²SCAN+rVV10 is usually too narrow, unless the bands are inverted, so it needn't be nearer the real one than the gap without."], "caution": "The crystal's structure or ground state is in some doubt; see the notes after the results.", "structure": {"cell": {"a": 7.196, "c": 36.531}, "sites": [["Rb", "6c", 0, 0, 0.1256], ["Rb", "6c", 0, 0, 0.2885], ["U", "3a", 0, 0, 0], ["U", "3b", 0, 0, 0.5], ["Hf", "6c", 0, 0, 0.4099], ["S", "18h", 0.1574, 0.8426, 0.4554], ["S", "18h", 0.1647, 0.8353, 0.0404]], "relaxed_in": "r²SCAN+rVV10", "starting_structure": "a calculated one from the Alexandria database"}, "values": {"filled_shells": {"Rb 4p": {"electrons_per_atom": 6.0, "centre_eV": -10.34, "lower_mark_eV": -10.4, "upper_mark_eV": -10.3}, "U 6d": {"electrons_per_atom": 3.0, "centre_eV": null, "lower_mark_eV": null, "upper_mark_eV": -2.1}, "U 5f": {"electrons_per_atom": 2.8, "centre_eV": -1.75, "lower_mark_eV": -3.0, "upper_mark_eV": -1.0}, "Hf 5d": {"electrons_per_atom": 2.6, "centre_eV": null, "lower_mark_eV": null, "upper_mark_eV": -1.9}, "S 3p": {"electrons_per_atom": 4.5, "centre_eV": -2.27, "lower_mark_eV": -3.9, "upper_mark_eV": -0.8}}, "shares_within_0.3_eV_of_the_valence_band_top_percent": {"S 3p": 96, "U 5f": 3, "the rest": 1}, "shares_within_0.3_eV_of_the_conduction_band_bottom_percent": {"U 5f": 87, "S 3p": 7, "Hf 5d": 5, "U 6d": 1, "the rest": 1}, "shares_of_the_highest_filled_state_percent": {"S 3p": 100}, "shares_of_the_lowest_empty_state_percent": {"U 5f": 99, "Hf 5d": 1}}, "ground_state": {"method": "r²SCAN+rVV10", "program": "our DFT code", "energy_above_hull_meV_per_atom": 43, "magnetic_order": "none"}, "notes_on_the_results": {"notes": ["Part of U 6d lies far down, among the s bands, which pull its lower mark down to −12.4 eV, and can pull its centre too, which comes out at −5.05 eV, so neither is given as a value.", "Part of Hf 5d lies far down, among the s bands, which pull its lower mark down to −11.7 eV, and can pull its centre too, which comes out at −3.90 eV, so neither is given as a value.", "The highest energy at which Rb 4p holds most of the states is −10.21 eV, and the next band begins 5.25 eV above that.", "The remaining notes are on the crystal's structure and ground state.", "In r²SCAN+rVV10, a gap as narrow as this crystal's is often half the real one, or less."]}, "run_times": {"this_property": ["Our DFT code, r²SCAN+rVV10 single point with density of states (20 atoms, 5×5×5 k-mesh, 9×9×9 k-mesh for the density of states): 1.9 min on 16 vCPUs (Intel Xeon)."]}}